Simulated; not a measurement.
{"formula": "Ti3Cu3Ga2", "space_group": "Pmmm", "property": "a calculation that gave no result", "of": {"calculation": "magnetocrystalline anisotropy", "settings": {"functional": "r2SCAN", "self-consistent": false}}, "method": {"name": "magnetocrystalline anisotropy, for the crystal as relaxed in r²SCAN", "program": "dft"}, "notes": ["The remaining notes are on the crystal's structure and ground state.", "r²SCAN can give a metal moments that are too large, or that the real one lacks, and can choose the wrong order."], "caution": "The crystal's structure or ground state is in some doubt; see the notes after the results.", "structure": {"cell": {"a": 3.97, "b": 4.034, "c": 7.123}, "sites": [["Ti", "1a", 0, 0, 0], ["Ti", "1c", 0, 0, 0.5], ["Ti", "1f", 0.5, 0.5, 0], ["Cu", "1h", 0.5, 0.5, 0.5], ["Cu", "2r", 0, 0.5, 0.2649], ["Ga", "2s", 0.5, 0, 0.2622]], "relaxed_in": "r²SCAN", "starting_structure": "a calculated one from the Alexandria database"}, "ground_state": {"method": "r²SCAN", "program": "dft", "energy_above_hull_meV_per_atom": 80, "magnetic_order": "ferromagnetic", "kind_of_order_is_decided_in_this_method": false}, "notes_on_the_results": {"notes": ["The anisotropy is not settled, since the spins' response to spin–orbit coupling could not be solved.", "The remaining notes are on the crystal's structure and ground state.", "The magnetic order is undecided, since the lowest states are too close to rank with confidence."]}, "run_times": {"this_calculation": ["r²SCAN single point with force-theorem magnetic anisotropy, stopped by an error (8 atoms, 450 k-points, spin-polarised): 34 s on 16 vCPUs (Intel Xeon)."]}}